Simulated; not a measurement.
{"what": "The passage of one Cu atom through graphene with a Stone–Wales defect.", "series": ["Metals through graphene with a Stone–Wales defect (the metal changes)", "Cu through openings in graphene (the opening changes)", "Cu through sheets with a Stone–Wales defect (the sheet changes)"], "method": "Plane-wave PAW DFT in our DFT code, with a smooth cutoff about 450 eV, Gaussian smearing of 0.05 eV, a dipole correction and a search for lower electronic states at each minimum and top. Structures, and every value that names no other method, are from r²SCAN+rVV10 on a shifted 2×2 k-mesh, at its own lattice constant. The values of HSE06+rVV10, rev-vdW-DF2, RPBE are single points at those structures, and not their own minima or saddles. HSE06's rVV10 has our DFT code's own fitted damping. RPBE has no dispersion. Each value under energies includes the change that r²SCAN+rVV10 gave on a shifted 4×4 k-mesh. The periodic cell is neutral, with one guest, and the sheet free-standing, with no substrate, metal film or field. Energies are static, with no zero-point or thermal terms, and with collinear spin and no spin–orbit coupling.", "search": "The learned potential PET-MAD-S 1.6 proposed the structures: it dropped the atom on up to ten spots of each face (or of one, where they're alike) and put it at 16 random places in the sheet, all within 2.5 Å of the defect's middle, and relaxed 14 ways through, of which 2 had their minima relaxed in DFT. The minima and tops given here were then relaxed in r²SCAN+rVV10, with every atom free and the cell fixed, the tops by a climbing elastic band. The atom was also dropped into the widest channel in r²SCAN+rVV10 itself. The path is the lowest over all those hops, which may be joined through copies by symmetry. Hops that looked far lower than the highest weren't climbed. No path was tried on which the atom stays behind in place of one of the sheet's, so a lower route may exist.", "lab_check": "The barriers are unchecked, as we found no measured one for a metal's passage through a known opening. Against related measurements, mostly on supported sheets or bulk crystals, r²SCAN+rVV10 missed two of our marks. Taking a top under the free atom's energy plus 0.3 eV as passable, it gave 4 of 5 reported outcomes (3 of them inferred with DFT's help), but not the only one that was blocked, Au at bilayer silica. For K on graphene it gave a binding 46% (0.46 eV) stronger, and a height just over 7% lower, than those on graphite, against marks of 25% and 7%. It met our marks on 6 bond lengths in graphene's holes (1.2% off on average; 4 are EXAFS fits of N-doped carbon powders) and on adatoms' sites and magnetism (5 of 6 right, but not Co's site).", "known_errors": "The search can miss a lower path or minimum. A second one, with other random starts and twice the effort, moved 5 of 58 random cases' barriers by over 0.1 eV: one down by 0.4 eV (53%), and four up by 8 to 14%. Another learned potential led DFT to a barrier over 0.1 eV lower in 2 of 27 (by 4 to 5%), and to such a deeper minimum in 1 of 28 (by 7% of its binding). Cells about twice as large moved 10 barriers by 0.05 eV on average (1.5% of their mean, but 45% of the smallest), and their binding energies by up to 7%, though the cases that depend most on the k-mesh weren't among them. In 4 cases VASP, on the same structures, differed by up to 0.02 eV in the barrier (at most 8%) and up to 0.13 eV in the binding energy (29% of that one).", "definitions": "A minimum counts if the guest has pulled none of the sheet's atoms from its place and lies within 3.3 Å of the defect's axis, or else only where no other was found. A landing is the lowest such one that an atom dropped from that side relaxed into, which can lie within the sheet, or at which the proposed paths stopped at over 0.5 Å from the middle on that side, if the way from there has the same top. A barrier is the path's top over that landing, so it leaves out the energy to get away again afterwards. The binding energy is the free atom's and the empty sheet's, less that of the deepest minimum that counts, which needn't lie on the path. A height is over the sheet's middle plane, as that lies about the atom. The solid metal is fcc Cu.", "empty_sheet": {"cell": "C72", "unstrained_lattice_constant_A": 2.455, "faces_are_alike": true, "widest_straight_channel_radius_to_the_nuclei_A": 1.5, "buckling_A": 1.22, "cell_moment_muB": {"r²SCAN+rVV10": 0.0, "HSE06+rVV10": 0.0, "rev-vdW-DF2": 0.0, "RPBE": 0.0}, "work_function_of_the_upper_face_eV": 4.31, "about": "This is the lowest form that was found from starts near the plain cut. One whose atoms have hopped to other sites could be lower.", "largest_move_as_the_opening_relaxed_A": 0.65}, "free_atom_moment_muB": {"r²SCAN+rVV10": 1.0, "HSE06+rVV10": 1.0, "rev-vdW-DF2": 1.0, "RPBE": 1.0}, "energies": {"barrier_from_above_eV": {"r²SCAN+rVV10": 4.32, "HSE06+rVV10": 4.97, "rev-vdW-DF2": 4.52, "RPBE": 4.72}, "binding_energy_eV": {"r²SCAN+rVV10": 0.97, "HSE06+rVV10": 0.65, "rev-vdW-DF2": 0.78, "RPBE": 0.35}, "top_over_the_free_atom_eV": {"r²SCAN+rVV10": 3.34, "HSE06+rVV10": 4.32, "rev-vdW-DF2": 3.74, "RPBE": 4.37}, "deepest_minimum_over_the_solid_metal_eV": {"r²SCAN+rVV10": 3.16}, "top_over_the_solid_metal_eV": {"r²SCAN+rVV10": 7.48}, "deepest_minimum_over_an_adatom_on_the_perfect_sheet_eV": {"r²SCAN+rVV10": -0.35, "HSE06+rVV10": -0.4, "rev-vdW-DF2": -0.4, "RPBE": -0.45}, "top_over_an_adatom_on_the_perfect_sheet_eV": {"r²SCAN+rVV10": 3.97, "HSE06+rVV10": 4.57, "rev-vdW-DF2": 4.12, "RPBE": 4.27}}, "agreement": {"barrier_from_above": "The 4 functionals span 0.65 eV (15% of r²SCAN+rVV10's value), and agree on the sign.", "binding_energy": "The 4 functionals span 0.62 eV (64% of r²SCAN+rVV10's value), and agree on the sign.", "top_over_the_free_atom": "The 4 functionals span 1.03 eV (31% of r²SCAN+rVV10's value), and agree on the sign."}, "rates": {"about": "log₁₀ of the passages a second of an atom at the upper landing, by Arrhenius's law with an assumed, and not calculated, attempt frequency of 10¹³ per second. It leaves out getting away on the far side, and the atom's leaving by easier ways.", "at_100_C": {"r²SCAN+rVV10": -45.3, "HSE06+rVV10": -54.1, "rev-vdW-DF2": -48.0, "RPBE": -50.7, "spread_in_decades": 8.8}, "at_400_C": {"r²SCAN+rVV10": -19.3, "HSE06+rVV10": -24.2, "rev-vdW-DF2": -20.8, "RPBE": -22.3, "spread_in_decades": 4.9}}, "landing_from_above": {"height_A": 2.14, "nearest_neighbours_A": {"C": [2.03, 2.11]}, "guest_hirshfeld_moment_muB": 0.53, "guest_bader_charge_e": 0.27, "largest_move_of_a_sheet_atom_A": 0.27, "cell_moment_muB": {"r²SCAN+rVV10": 1.0, "HSE06+rVV10": 1.0, "rev-vdW-DF2": 1.0, "RPBE": 1.0}, "work_function_of_the_upper_face_eV": 4.29}, "top_of_the_path": {"height_A": -1.1, "nearest_neighbours_A": {"C": [1.86, 1.91, 2.0]}, "guest_hirshfeld_moment_muB": 0.23, "guest_bader_charge_e": 0.63, "sheet_bonds_opened": ["C–C from 1.47 to 2.62 Å", "C–C from 1.47 to 2.29 Å"], "largest_move_of_a_sheet_atom_A": 1.36, "cell_moment_muB": {"r²SCAN+rVV10": 1.0, "HSE06+rVV10": 1.0, "rev-vdW-DF2": 1.0, "RPBE": 1.0}, "work_function_of_the_upper_face_eV": 4.46, "energy_of_bending_the_sheet_alone_eV": 7.3}, "path": {"about": "From above to below, in r²SCAN+rVV10, without the finer mesh. Energies count from the landing from above, and the images' include the smearing's entropy.", "steps": [{"minimum_eV": 0.0, "height_A": 2.14, "nearest_neighbours_A": {"C": [2.03, 2.11]}}, {"hop": "climbed", "top_eV": 3.5, "images_height_A": [2.14, 2.14, 2.14, 1.92, 1.35, 0.93, 0.9], "images_eV": [0.0, 0.01, 0.1, 1.3, 3.5, 2.3, 2.02], "images_cell_moment_muB": [1.0, 1.0, 1.0, 1.0, 1.0, 1.0, 1.0]}, {"minimum_eV": 2.02, "height_A": 0.9, "nearest_neighbours_A": {"C": [1.84, 1.84, 1.85, 1.85]}}, {"hop": "climbed", "top_eV": 4.32, "images_height_A": [0.9, 0.53, -0.37, -0.75, -1.1, -1.52, -1.9, -2.1, -2.14], "images_eV": [2.02, 2.7, 3.18, 3.39, 4.32, 1.44, 0.18, 0.03, 0.0], "images_cell_moment_muB": [1.0, 1.0, 1.0, 1.0, 1.0, 1.0, 1.0, 1.0, 1.0]}, {"minimum_eV": 0.0, "height_A": -2.14, "nearest_neighbours_A": {"C": [2.03, 2.11]}}], "crosses_this_far_from_the_axis_A": 0.2, "higher_paths_tops_eV": [4.61]}, "structures": {"about": "Cartesian positions in Å, from r²SCAN+rVV10, of the guest and of 24 of the sheet's atoms about its way.", "cell": [[14.728, 0.0, 0.0], [-7.364, 12.755, 0.0], [0.0, 0.0, 14.0]], "empty": ["C -0.31 -0.54 -0.22", "C 0.31 0.54 0.22", "C -1.68 2.41 0.21", "C -0.36 1.84 0.38", "C -1.77 3.87 0.25", "C 0.36 -1.84 -0.38", "C 1.68 -2.41 -0.21", "C 1.77 0.61 0.38", "C 2.93 -0.25 0.21", "C 0.72 2.67 0.61", "C 1.95 1.96 0.61", "C -0.59 4.66 0.37", "C 0.66 4.04 0.56", "C 2.92 -1.69 0.00", "C 4.24 0.40 0.25", "C 3.17 2.60 0.56", "C -4.24 -0.40 -0.25", "C -3.17 -2.60 -0.55", "C -2.93 0.25 -0.21", "C -1.77 -0.61 -0.38", "C -2.92 1.69 0.00", "C -0.66 -4.04 -0.55", "C -1.95 -1.96 -0.61", "C -0.72 -2.67 -0.61"], "landing_from_above": ["Cu -0.36 0.71 2.39", "C -0.31 -0.56 -0.10", "C 0.31 0.50 0.48", "C -1.70 2.42 0.32", "C -0.38 1.83 0.59", "C -1.77 3.87 0.30", "C 0.36 -1.83 -0.31", "C 1.68 -2.41 -0.13", "C 1.78 0.60 0.53", "C 2.94 -0.26 0.31", "C 0.73 2.68 0.68", "C 1.96 1.97 0.65", "C -0.59 4.67 0.37", "C 0.67 4.04 0.52", "C 2.92 -1.69 0.09", "C 4.24 0.40 0.29", "C 3.17 2.60 0.50", "C -4.23 -0.40 -0.21", "C -3.16 -2.58 -0.58", "C -2.93 0.25 -0.12", "C -1.76 -0.60 -0.30", "C -2.93 1.69 0.09", "C -0.66 -4.03 -0.59", "C -1.95 -1.95 -0.60", "C -0.71 -2.66 -0.60"], "top_of_the_path": ["Cu -0.26 0.44 -0.64", "C 0.22 -0.84 0.82", "C 0.67 0.17 1.48", "C -1.81 2.47 0.32", "C -0.52 1.89 0.56", "C -1.83 3.90 0.23", "C 0.46 -1.95 0.09", "C 1.78 -2.52 0.15", "C 1.95 0.59 0.94", "C 3.03 -0.28 0.58", "C 0.67 2.61 0.53", "C 1.94 1.94 0.59", "C -0.62 4.64 0.20", "C 0.64 3.99 0.26", "C 2.98 -1.74 0.40", "C 4.27 0.39 0.32", "C 3.13 2.57 0.25", "C -4.31 -0.37 -0.23", "C -3.13 -2.51 -0.47", "C -3.06 0.32 -0.27", "C -1.92 -0.42 -0.64", "C -3.02 1.74 0.03", "C -0.65 -3.96 -0.51", "C -1.92 -1.82 -0.57", "C -0.69 -2.57 -0.45"]}, "run_times": ["relaxation with r²SCAN+rVV10 in our DFT code (2 atoms): 4 s on 8 vCPUs (AMD EPYC).", "starting structures, relaxed by the learned potential PET-MAD-S 1.6 (72 atoms): 119 s on 4 vCPUs (AMD EPYC).", "r²SCAN+rVV10 relaxations in our DFT code, with searches for lower electronic states, 14 runs (72 to 73 atoms): 77 to 225 s each on 16 vCPUs (AMD EPYC).", "a search for resting places and paths, by the learned potential PET-MAD-S 1.6 (73 atoms): 1,147 s on 8 vCPUs (Intel Xeon).", "r²SCAN+rVV10 climbing elastic band in our DFT code, with a search for lower electronic states at its top, 4 runs (73 atoms): 551 to 917 s each on 16 vCPUs (AMD EPYC).", "single points in our DFT code, with searches for lower electronic states, by r²SCAN+rVV10, rev-vdW-DF2, RPBE, 4 runs (1 to 73 atoms): 31 to 450 s each on 16 vCPUs (AMD EPYC).", "HSE06+rVV10 single point in our DFT code, started from r²SCAN+rVV10's, with searches for lower electronic states, 3 runs (1 to 73 atoms): 22 to 42 s each on one H200.", "single points in our DFT code, with searches for lower electronic states, by r²SCAN+rVV10 (72 atoms): 105 s on 16 vCPUs (AMD EPYC).", "HSE06+rVV10 single point in our DFT code, started from r²SCAN+rVV10's, with searches for lower electronic states (72 atoms): 33 s on one H100.", "r²SCAN+rVV10 relaxation of the solid metal in our DFT code (1 atoms): 8 s on 8 vCPUs (AMD EPYC)."]}